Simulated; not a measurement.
{"formula": "Zr9Ni2P4", "space_group": "P4/mbm", "property": "shifts of the vibrations at Γ with pressure", "method": {"name": "harmonic modes at Γ, from force constants by perturbation theory in r²SCAN, in cells with 2% less and more volume, with the shape and atoms relaxed", "program": "The DFT code, with our own scripts for the modes and their slopes", "known_error": "In our only test on a metal, Sb, the slope was nearly twice the measured one, while in 14 insulators without moments, half of 62 measured slopes, all under 10 cm⁻¹ per GPa, were met within 0.4."}, "notes": ["A Grüneisen parameter is −d ln ν/d ln V, and a slope is that times the frequency over the bulk modulus, both at zero pressure and 0 K.", "In our tests, two codes' Grüneisen parameters differed by up to 0.15 for lines above 170 cm⁻¹, and mostly by up to 0.4 for those from 90 to 150, and none under 90 was compared. For a line near 90 cm⁻¹ that pressure softens fast, they were −5.9 and −4.4.", "In our tests on 20 non-magnetic metals in r²SCAN, 1.5 times the k-points along each axis changed the highest line's Grüneisen parameter by 3% or less in 18, and by 10 and 14% in the other two.", "The k-points can move a metal's low modes far: in our tests a denser mesh raised one by half in one metal, and made a large imaginary one real in another."], "caution": "Some of these results are doubtful; see the notes after them.", "structure": {"cell": {"a": 12.046, "c": 3.692}, "sites": [["Zr", "2a", 0, 0, 0], ["Zr", "4g", 0.0963, 0.5963, 0], ["Zr", "4h", 0.3808, 0.8808, 0.5], ["Zr", "8j", 0.1039, 0.8185, 0.5], ["Ni", "4g", 0.2545, 0.7545, 0], ["P", "8i", 0.0564, 0.2246, 0]], "relaxed_in": "r²SCAN", "starting_structure": "a measured one from the Crystallography Open Database"}, "values": {"highest_mode_slope_cm-1_per_GPa": 4.3, "highest_mode_gruneisen_parameter": 1.78, "least_gruneisen_parameter_of_modes_from_50_cm-1": 0.9, "modes": [{"frequency_cm-1": 83, "symmetry": "A1g", "allowed_in": "Raman", "gruneisen_parameter": 1.4, "slope_cm-1_per_GPa": 0.8, "kinetic_energy_and_motion": "Zr 73%, Ni 17%"}, {"frequency_cm-1": 85, "symmetry": "B1g", "allowed_in": "Raman", "gruneisen_parameter": 0.9, "slope_cm-1_per_GPa": 0.6, "kinetic_energy_and_motion": "Zr 75%, Ni 17%"}, {"frequency_cm-1": 87, "symmetry": "Eu", "allowed_in": "infrared", "gruneisen_parameter": 1.4, "slope_cm-1_per_GPa": 0.8, "kinetic_energy_and_motion": "Zr 91%"}, {"frequency_cm-1": 96, "symmetry": "Eg", "allowed_in": "Raman", "gruneisen_parameter": 1.3, "slope_cm-1_per_GPa": 0.8, "kinetic_energy_and_motion": "Zr 60%, Ni 33%"}, {"frequency_cm-1": 99, "symmetry": "B1u", "allowed_in": "neither Raman nor infrared", "gruneisen_parameter": 1.1, "slope_cm-1_per_GPa": 0.8, "kinetic_energy_and_motion": "Zr 92%"}, {"frequency_cm-1": 105, "symmetry": "A1u", "allowed_in": "neither Raman nor infrared", "gruneisen_parameter": 1.4, "slope_cm-1_per_GPa": 1.0, "kinetic_energy_and_motion": "Zr 91%"}, {"frequency_cm-1": 112, "symmetry": "B2g", "allowed_in": "Raman", "gruneisen_parameter": 1.3, "slope_cm-1_per_GPa": 1.0, "kinetic_energy_and_motion": "Zr 99%"}, {"frequency_cm-1": 121, "symmetry": "A2g", "allowed_in": "neither Raman nor infrared", "gruneisen_parameter": 1.2, "slope_cm-1_per_GPa": 1.0, "kinetic_energy_and_motion": "Zr 81%, P 15%"}, {"frequency_cm-1": 123, "symmetry": "B1g", "allowed_in": "Raman", "gruneisen_parameter": 1.4, "slope_cm-1_per_GPa": 1.1, "kinetic_energy_and_motion": "Zr 88%"}, {"frequency_cm-1": 128, "symmetry": "B1u", "allowed_in": "neither Raman nor infrared", "gruneisen_parameter": 1.6, "slope_cm-1_per_GPa": 1.4, "kinetic_energy_and_motion": "Ni 65%, Zr 35%"}, {"frequency_cm-1": 130, "symmetry": "A2u", "allowed_in": "infrared", "gruneisen_parameter": 1.1, "slope_cm-1_per_GPa": 1.0, "kinetic_energy_and_motion": "Zr 99%"}, {"frequency_cm-1": 130, "symmetry": "Eu", "allowed_in": "infrared", "gruneisen_parameter": 1.2, "slope_cm-1_per_GPa": 1.0, "kinetic_energy_and_motion": "Zr 79%, Ni 19%"}, {"frequency_cm-1": 131, "symmetry": "Eg", "allowed_in": "Raman", "gruneisen_parameter": 0.9, "slope_cm-1_per_GPa": 0.9, "kinetic_energy_and_motion": "Zr 86%"}, {"frequency_cm-1": 138, "symmetry": "A2g", "allowed_in": "neither Raman nor infrared", "gruneisen_parameter": 1.7, "slope_cm-1_per_GPa": 1.6, "kinetic_energy_and_motion": "Zr 91%"}, {"frequency_cm-1": 141, "symmetry": "B2g", "allowed_in": "Raman", "gruneisen_parameter": 1.8, "slope_cm-1_per_GPa": 1.7, "kinetic_energy_and_motion": "Zr 81%"}, {"frequency_cm-1": 142, "symmetry": "A1g", "allowed_in": "Raman", "gruneisen_parameter": 1.6, "slope_cm-1_per_GPa": 1.6, "kinetic_energy_and_motion": "Zr 95%"}, {"frequency_cm-1": 142, "symmetry": "Eu", "allowed_in": "infrared", "gruneisen_parameter": 1.5, "slope_cm-1_per_GPa": 1.5, "kinetic_energy_and_motion": "Zr 89%"}, {"frequency_cm-1": 144, "symmetry": "Eg", "allowed_in": "Raman", "gruneisen_parameter": 1.6, "slope_cm-1_per_GPa": 1.6, "kinetic_energy_and_motion": "Zr 71%, Ni 19%"}, {"frequency_cm-1": 144, "symmetry": "A2u", "allowed_in": "infrared", "gruneisen_parameter": 1.3, "slope_cm-1_per_GPa": 1.3, "kinetic_energy_and_motion": "Ni 58%, Zr 42%"}, {"frequency_cm-1": 145, "symmetry": "A1g", "allowed_in": "Raman", "gruneisen_parameter": 1.4, "slope_cm-1_per_GPa": 1.4, "kinetic_energy_and_motion": "Zr 85%"}, {"frequency_cm-1": 147, "symmetry": "A2g", "allowed_in": "neither Raman nor infrared", "gruneisen_parameter": 1.3, "slope_cm-1_per_GPa": 1.3, "kinetic_energy_and_motion": "Zr 88%"}, {"frequency_cm-1": 152, "symmetry": "Eu", "allowed_in": "infrared", "gruneisen_parameter": 1.6, "slope_cm-1_per_GPa": 1.6, "kinetic_energy_and_motion": "Zr 94%"}, {"frequency_cm-1": 160, "symmetry": "Eu", "allowed_in": "infrared", "gruneisen_parameter": 1.5, "slope_cm-1_per_GPa": 1.6, "kinetic_energy_and_motion": "Zr 75%, Ni 21%"}, {"frequency_cm-1": 164, "symmetry": "B1g", "allowed_in": "Raman", "gruneisen_parameter": 1.7, "slope_cm-1_per_GPa": 1.9, "kinetic_energy_and_motion": "Zr 81%, Ni 18%"}, {"frequency_cm-1": 169, "symmetry": "Eu", "allowed_in": "infrared", "gruneisen_parameter": 1.3, "slope_cm-1_per_GPa": 1.5, "kinetic_energy_and_motion": "Zr 65%, Ni 28%"}, {"frequency_cm-1": 171, "symmetry": "Eg", "allowed_in": "Raman", "gruneisen_parameter": 1.79, "slope_cm-1_per_GPa": 2.1, "kinetic_energy_and_motion": "Zr 84%"}, {"frequency_cm-1": 172, "symmetry": "B2g", "allowed_in": "Raman", "gruneisen_parameter": 1.03, "slope_cm-1_per_GPa": 1.2, "kinetic_energy_and_motion": "Ni 59%, Zr 38%"}, {"frequency_cm-1": 175, "symmetry": "A2g", "allowed_in": "neither Raman nor infrared", "gruneisen_parameter": 1.56, "slope_cm-1_per_GPa": 1.9, "kinetic_energy_and_motion": "Zr 73%, Ni 23%"}, {"frequency_cm-1": 175, "symmetry": "B1g", "allowed_in": "Raman", "gruneisen_parameter": 1.67, "slope_cm-1_per_GPa": 2.0, "kinetic_energy_and_motion": "Zr 84%"}, {"frequency_cm-1": 176, "symmetry": "Eu", "allowed_in": "infrared", "gruneisen_parameter": 1.26, "slope_cm-1_per_GPa": 1.5, "kinetic_energy_and_motion": "Zr 94%"}, {"frequency_cm-1": 178, "symmetry": "B2u", "allowed_in": "neither Raman nor infrared", "gruneisen_parameter": 1.75, "slope_cm-1_per_GPa": 2.1, "kinetic_energy_and_motion": "Zr 98%"}, {"frequency_cm-1": 178, "symmetry": "B2g", "allowed_in": "Raman", "gruneisen_parameter": 1.8, "slope_cm-1_per_GPa": 2.2, "kinetic_energy_and_motion": "Zr 97%"}, {"frequency_cm-1": 183, "symmetry": "A2u", "allowed_in": "infrared", "gruneisen_parameter": 1.49, "slope_cm-1_per_GPa": 1.9, "kinetic_energy_and_motion": "Zr 61%, Ni 31%"}, {"frequency_cm-1": 183, "symmetry": "B1u", "allowed_in": "neither Raman nor infrared", "gruneisen_parameter": 1.13, "slope_cm-1_per_GPa": 1.4, "kinetic_energy_and_motion": "Zr 89%"}, {"frequency_cm-1": 184, "symmetry": "A1u", "allowed_in": "neither Raman nor infrared", "gruneisen_parameter": 0.93, "slope_cm-1_per_GPa": 1.2, "kinetic_energy_and_motion": "Zr 94%"}, {"frequency_cm-1": 184, "symmetry": "Eu", "allowed_in": "infrared", "gruneisen_parameter": 1.58, "slope_cm-1_per_GPa": 2.0, "kinetic_energy_and_motion": "Zr 85%"}, {"frequency_cm-1": 187, "symmetry": "A1g", "allowed_in": "Raman", "gruneisen_parameter": 1.52, "slope_cm-1_per_GPa": 2.0, "kinetic_energy_and_motion": "Zr 50%, Ni 45%"}, {"frequency_cm-1": 188, "symmetry": "Eg", "allowed_in": "Raman", "gruneisen_parameter": 1.67, "slope_cm-1_per_GPa": 2.1, "kinetic_energy_and_motion": "Zr 72%, Ni 25%"}, {"frequency_cm-1": 193, "symmetry": "A2u", "allowed_in": "infrared", "gruneisen_parameter": 1.39, "slope_cm-1_per_GPa": 1.8, "kinetic_energy_and_motion": "Zr 100%"}, {"frequency_cm-1": 196, "symmetry": "Eu", "allowed_in": "infrared", "gruneisen_parameter": 1.7, "slope_cm-1_per_GPa": 2.3, "kinetic_energy_and_motion": "Zr 87%"}, {"frequency_cm-1": 197, "symmetry": "B1g", "allowed_in": "Raman", "gruneisen_parameter": 2.04, "slope_cm-1_per_GPa": 2.8, "kinetic_energy_and_motion": "Zr 55%, Ni 39%"}, {"frequency_cm-1": 198, "symmetry": "B2g", "allowed_in": "Raman", "gruneisen_parameter": 2.05, "slope_cm-1_per_GPa": 2.8, "kinetic_energy_and_motion": "Zr 77%, Ni 22%"}, {"frequency_cm-1": 199, "symmetry": "Eu", "allowed_in": "infrared", "gruneisen_parameter": 1.61, "slope_cm-1_per_GPa": 2.2, "kinetic_energy_and_motion": "Zr 52%, Ni 44%"}, {"frequency_cm-1": 199, "symmetry": "B1u", "allowed_in": "neither Raman nor infrared", "gruneisen_parameter": 2.08, "slope_cm-1_per_GPa": 2.8, "kinetic_energy_and_motion": "Zr 72%, Ni 27%"}, {"frequency_cm-1": 205, "symmetry": "A2g", "allowed_in": "neither Raman nor infrared", "gruneisen_parameter": 1.76, "slope_cm-1_per_GPa": 2.5, "kinetic_energy_and_motion": "Ni 50%, Zr 46%"}, {"frequency_cm-1": 208, "symmetry": "A1g", "allowed_in": "Raman", "gruneisen_parameter": 1.76, "slope_cm-1_per_GPa": 2.5, "kinetic_energy_and_motion": "Zr 82%, Ni 18%"}, {"frequency_cm-1": 210, "symmetry": "Eu", "allowed_in": "infrared", "gruneisen_parameter": 1.71, "slope_cm-1_per_GPa": 2.5, "kinetic_energy_and_motion": "Zr 65%, Ni 31%"}, {"frequency_cm-1": 282, "symmetry": "A2g", "allowed_in": "neither Raman nor infrared", "gruneisen_parameter": 2.01, "slope_cm-1_per_GPa": 3.9, "kinetic_energy_and_motion": "P 85%; turns NiP₂ groups"}, {"frequency_cm-1": 284, "symmetry": "B2u", "allowed_in": "neither Raman nor infrared", "gruneisen_parameter": 1.62, "slope_cm-1_per_GPa": 3.2, "kinetic_energy_and_motion": "P 98%; turns NiP₂ groups"}, {"frequency_cm-1": 285, "symmetry": "A1g", "allowed_in": "Raman", "gruneisen_parameter": 1.85, "slope_cm-1_per_GPa": 3.6, "kinetic_energy_and_motion": "P 92%; stretches Zr–P"}, {"frequency_cm-1": 288, "symmetry": "B1g", "allowed_in": "Raman", "gruneisen_parameter": 1.96, "slope_cm-1_per_GPa": 3.9, "kinetic_energy_and_motion": "P 85%, Zr 15%; turns NiP₂ groups"}, {"frequency_cm-1": 289, "symmetry": "Eu", "allowed_in": "infrared", "gruneisen_parameter": 1.97, "slope_cm-1_per_GPa": 3.9, "kinetic_energy_and_motion": "P 82%, Zr 17%; turns NiP₂ groups"}, {"frequency_cm-1": 291, "symmetry": "B2g", "allowed_in": "Raman", "gruneisen_parameter": 1.81, "slope_cm-1_per_GPa": 3.6, "kinetic_energy_and_motion": "P 94%; stretches Zr–P"}, {"frequency_cm-1": 293, "symmetry": "Eg", "allowed_in": "Raman", "gruneisen_parameter": 1.72, "slope_cm-1_per_GPa": 3.5, "kinetic_energy_and_motion": "P 90%; turns NiP₂ groups"}, {"frequency_cm-1": 294, "symmetry": "A1u", "allowed_in": "neither Raman nor infrared", "gruneisen_parameter": 1.79, "slope_cm-1_per_GPa": 3.6, "kinetic_energy_and_motion": "P 85%; turns NiP₂ groups"}, {"frequency_cm-1": 295, "symmetry": "B1u", "allowed_in": "neither Raman nor infrared", "gruneisen_parameter": 1.66, "slope_cm-1_per_GPa": 3.4, "kinetic_energy_and_motion": "P 87%; stretches Zr–P"}, {"frequency_cm-1": 298, "symmetry": "Eu", "allowed_in": "infrared", "gruneisen_parameter": 1.91, "slope_cm-1_per_GPa": 3.9, "kinetic_energy_and_motion": "P 84%; stretches Zr–P"}, {"frequency_cm-1": 302, "symmetry": "Eg", "allowed_in": "Raman", "gruneisen_parameter": 1.75, "slope_cm-1_per_GPa": 3.6, "kinetic_energy_and_motion": "P 82%, Zr 17%; stretches Zr–P"}, {"frequency_cm-1": 308, "symmetry": "A2u", "allowed_in": "infrared", "gruneisen_parameter": 1.75, "slope_cm-1_per_GPa": 3.7, "kinetic_energy_and_motion": "P 80%, Zr 20%; stretches Zr–P"}, {"frequency_cm-1": 338, "symmetry": "B2g", "allowed_in": "Raman", "gruneisen_parameter": 1.74, "slope_cm-1_per_GPa": 4.0, "kinetic_energy_and_motion": "P 95%; stretches Ni–P symmetrically"}, {"frequency_cm-1": 338, "symmetry": "A2g", "allowed_in": "neither Raman nor infrared", "gruneisen_parameter": 1.92, "slope_cm-1_per_GPa": 4.5, "kinetic_energy_and_motion": "P 84%; stretches Ni–P antisymmetrically"}, {"frequency_cm-1": 338, "symmetry": "A1g", "allowed_in": "Raman", "gruneisen_parameter": 1.83, "slope_cm-1_per_GPa": 4.2, "kinetic_energy_and_motion": "P 87%; stretches Ni–P symmetrically"}, {"frequency_cm-1": 339, "symmetry": "Eu", "allowed_in": "infrared", "gruneisen_parameter": 1.8, "slope_cm-1_per_GPa": 4.2, "kinetic_energy_and_motion": "P 88%; stretches Ni–P"}, {"frequency_cm-1": 349, "symmetry": "Eu", "allowed_in": "infrared", "gruneisen_parameter": 1.81, "slope_cm-1_per_GPa": 4.3, "kinetic_energy_and_motion": "P 82%; stretches Ni–P antisymmetrically"}, {"frequency_cm-1": 351, "symmetry": "B1g", "allowed_in": "Raman", "gruneisen_parameter": 1.78, "slope_cm-1_per_GPa": 4.3, "kinetic_energy_and_motion": "P 82%, Ni 16%; stretches Ni–P antisymmetrically"}], "bulk_modulus_GPa": 146, "percent_change_of_axes_for_1_percent_of_volume": {"a": 0.33, "c": 0.35}}, "ground_state": {"method": "r²SCAN", "program": "dft", "energy_above_hull_meV_per_atom": 0, "magnetic_order": "none"}, "notes_on_the_results": {"notes": ["If it's really a metal, free electrons largely hide the infrared lines.", "A separate calculation of its harmonic spectrum, by frozen waves, found no imaginary mode at its own wavevectors."]}, "run_times": {"this_property": ["r²SCAN relaxation in a fixed cell, 5 runs (30 atoms, 162 k-points): from 31 s (2 steps) to 85 s (4 steps) on 16 vCPUs (Intel Xeon), summing to 4.7 min.", "r²SCAN DFPT Γ-point phonons with their ground state, 3 runs (30 atoms, 162 k-points): 1.8 to 5.0 h each on 16 vCPUs, summing to 9.6 h.", "Together these used 154 vCPU-hours."]}}